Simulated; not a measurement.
{"formula": "Zr2Ni", "space_group": "I4/mcm", "property": "optical response and colour of a metal", "method": {"name": "r²SCAN", "program": "dft", "known_error": "In our tests on 21 metals, its reflectance near 633 nm missed the measured one by 4 percentage points in the median, but by 19 to 28 in copper, TiN and AuAl₂, and in an earlier test by 38 in VN."}, "notes": ["The spectrum is that of independent particles, without local fields or spin–orbit coupling. The free electrons' damping isn't calculated, but taken as 0.1 eV. The transitions between bands are smeared by 0.1 eV, and their lifetimes, which would smooth peaks and dips, are left out.", "A reflectance is a flat surface's at normal incidence, and the colour is that of its mirror reflection in daylight. They and ε are means over polarisations. The film is free-standing and has that mean ε, and the sunlight is AM1.5G. The sphere is far smaller than the wavelength, and a value for a range is a mean over photon energy. The dip is the lowest clear local minimum from 390 to 750 nm, and its place is only rough.", "The lowest plasmon is taken as the first energy at which ε₁ rises through zero with an ε₂ under 2, or under 5 if that zero is sharp. The strongest peak of energy loss can lie far higher. Over 8 eV ε₁ often grazes zero, so the plasmon can be many eV wide, and another zero could have counted. Its energy hasn't been tested against measurement."], "values": {"unscreened_plasma_energy_of_free_electrons_eV": 3.05, "least_unscreened_plasma_energy_over_polarisations_eV": 2.67, "polarisation_of_plasmon_and_onset": "across c", "lowest_plasmon_eV": 16.88, "interband_onset_eV": null, "reflectance_percent": {"450 nm": 52, "550 nm": 62, "633 nm": 65, "650 nm": 66}, "permittivity_at_633_nm": {"ε1": -10, "ε2": 22}, "dip_in_reflectance": {"wavelength_nm": 440, "reflectance_percent": 52}, "interband_ε2": {"0.5 eV": 121, "0.75 eV": 87, "1 eV": 59, "1.25 eV": 45, "1.5 eV": 32, "2 eV": 21, "3 eV": 16, "5 eV": 8.4}, "plasmonic_quality_−ε1/ε2_at_633_nm": 0.48, "colour_CIELAB": {"L*": 83, "a*": -1, "b*": 7, "C*": 8}, "sunlight_absorbed_by_an_opaque_piece_percent": 34, "daylight_through_a_10_nm_film_percent": 22, "width_of_hyperbolic_range_eV": 0.0, "absorption_of_a_small_sphere_in_water_um2_per_um3": {"400 to 700 nm": 15, "700 to 1350 nm": 3.7}, "mean_interband_ε2_from_800_to_2500_nm": 65}, "structure": {"cell": {"a": 6.472, "c": 5.245}, "sites": [["Zr", "8h", 0.1644, 0.6644, 0], ["Ni", "4a", 0, 0, 0.25]], "relaxed_in": "r²SCAN", "starting_structure": "a measured one from the Crystallography Open Database"}, "ground_state": {"method": "r²SCAN", "program": "dft", "energy_above_hull_meV_per_atom": 0, "magnetic_order": "none"}, "notes_on_the_results": {"notes": ["The free electrons' plasma energy is 3.05 eV (3.2 across c and 2.7 along c). The plasmon is given for light polarised across c, where the crystal conducts best. With the transitions between bands, the lowest plasmon lies at 16.88 eV, where that polarisation's ε₁ rises through zero and ε₂, with the free electrons' part, is 0.52.", "For light polarised across c, the ε₂ of the transitions between bands is already over 1 at 0.3 eV, the lowest energy that is looked at, so no onset is given. A clear window, in which it stays under 1 just above the plasmon, is looked for only where the plasmon lies under 5 eV.", "At 633 nm, depending on the polarisation, it reflects 63% across c and 70% along c, a contrast of 8 points by the unrounded values.", "The absorption of a small sphere of it in water has no strong, clear peak between 0.5 and 5 eV, but rises to 60 μm² per μm³ by 5 eV. The sphere's plasmon needs ε₁ near −3.5 and a small ε₂.", "From 0.3 eV, the lowest energy that is looked at, to 0.72 eV, ε₁ is negative for one polarisation and positive for another, and that is the widest of several such stretches. But to count as hyperbolic it has to be larger in size than ε₂ in both, and no such range is 0.05 eV wide. Within that stretch it comes nearest at 0.56 eV, where ε is −35 + 115i across c and 41 + 122i along c."]}, "run_times": {"this_property": ["r²SCAN single point with independent-particle optics (6 atoms, 9×9×9 k-mesh, 63 empty bands): 4.2 min on 4 vCPUs (AMD EPYC)."]}}